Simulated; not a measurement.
{"formula": "NaLi4Pa3Se8", "space_group": "R-3m", "property": "plasma frequency and Fermi velocity", "method": {"name": "r²SCAN", "program": "The DFT code and BoltzTraP2 26.3.1", "known_error": "In our tests on 28 metals, its plasma frequencies missed the measured ones by 13% in the median and were mostly too high, most of all in the magnets Fe and FeSn, at 1.7 and 2.6 times the measured."}, "notes": ["BoltzTraP2 interpolated the bands from 189 irreducible k-points. The sums over the Fermi surface are at 300 K, without spin–orbit coupling. The plasma frequency is Drude's, unscreened. All electrons are taken to have one mean free path λ, which isn't calculated. Correlations that make electrons heavier are left out.", "In reality an actinide's 5f bands are much changed by spin–orbit coupling and by correlation, which are left out, so these figures are only a rough guide wherever those bands reach the Fermi level.", "These are the figures of the magnetic order that is given, and can change much with that order.", "The remaining notes are on the crystal's structure and ground state.", "Few compounds of Pa have been made, so a missing competing phase is likelier than usual.", "A partly filled 5f shell has several states in r²SCAN, and a calculation can end in one that is up to 0.1 eV per atom above the lowest, with another gap and another ranking of the magnetic orders.", "r²SCAN puts the filled 5f levels of protactinium too high and the empty ones too low, which can close a gap, and then makes its magnetic order unreliable.", "r²SCAN can give a metal moments that are too large, or that the real one lacks, and can choose the wrong order."], "caution": "The crystal's structure or ground state is in some doubt; see the notes after the results.", "structure": {"cell": {"a": 8.211, "c": 19.577}, "sites": [["Na", "3a", 0, 0, 0], ["Li", "3b", 0, 0, 0.5], ["Li", "9d", 0.5, 0, 0.5], ["Pa", "9e", 0.5, 0, 0], ["Se", "6c", 0, 0, 0.2469], ["Se", "18h", 0.1624, 0.8376, 0.5819]], "relaxed_in": "r²SCAN", "starting_structure": "a calculated one from the Alexandria database"}, "values": {"plasma_frequency_eV": 0.97, "rms_fermi_velocity_1e5_m_per_s": 1.46, "resistivity_times_mean_free_path_1e-16_ohm_m2": 82.1, "lowest_plasma_frequency_eV": 0.77, "highest_plasma_frequency_eV": 1.05, "resistivity_times_mean_free_path_along_best_axis_1e-16_ohm_m2": 70.2, "resistivity_times_mean_free_path_along_worst_axis_1e-16_ohm_m2": 124, "spin_polarisation_of_current_percent": 100}, "ground_state": {"method": "r²SCAN", "program": "dft", "energy_above_hull_meV_per_atom": 31, "magnetic_order": "ferromagnetic"}, "notes_on_the_results": {"notes": ["The plasma frequency is 1.05 eV in the ab plane and 0.77 along c, with a root mean square of 0.97.", "The resistivity times λ is 70.2 × 10⁻¹⁶ Ω m² in the ab plane and 124 along c, with a harmonic mean of 82.1.", "The mean plasma frequency is 0.97 eV for the majority spin and 0.00 eV for the minority spin, which add in squares. In these sums the two spins have 0.40 and 0.00 states per eV and atom. With one relaxation time, the current's spin polarisation is 100%, in favour of the majority spin.", "The remaining notes are on the crystal's structure and ground state.", "The ground state's moments on protactinium are the spins alone, without the orbital moments that spin–orbit coupling brings. The real moments on protactinium, and their order, may be quite different, or they may vanish.", "Spin–orbit coupling takes the ground state's density of states at the Fermi level from 0.41 to 0.50 per eV per atom."]}, "run_times": {"this_property": ["r²SCAN single point with band energies, 5 runs (16 atoms, 676 k-points, spin-polarised): from 53 s (bands at 32 k-points) to 3.3 min (bands at 320 k-points) on 16 vCPUs (Intel Xeon), summing to 10 min.", "BoltzTraP2, band interpolation and Boltzmann transport, 3 runs (16 atoms, 8 bands): from 2 s (189 irreducible k-points) to 3 s (65 irreducible k-points) on 4 vCPUs (AMD EPYC), summing to 8 s.", "Together these used 2.8 vCPU-hours."]}}